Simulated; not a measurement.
{"series": "The resistance of the (11-25)[1-100] symmetric tilt boundary in hcp conductors", "what_changes": "the conductor, and with it any crystal structure and the boundary's lowest form, such as which element lies on its plane", "about": "These values are gathered from the members' own records, and the series may have further members that aren't given here. A pair of members is compared in the methods that have both. The methods disagree on it if two put it in opposite orders, each by more than any stated margin, and it's otherwise too close to tell if one is within that margin. Signs are counted likewise. A percentage is null where the mean size is within the margin. Agreement between methods doesn't show that they're right.", "quantities": [{"quantity": "the specific resistance at 300 K, in fΩ m²", "methods_and_checks": [{"for": ["Co (hcp)"], "about": "The resistance leaves out the perfect crystals' ballistic one. In a magnet each spin's resistance is found alone, and the two are combined in parallel. This method missed its lab check. As a share of what measured polycrystals show for each boundary crossed, which is itself uncertain by up to twofold, the median resistance of clean coincidence boundaries was about 90% in Al, 20% in Cu and 20% in Ni. Against less certain measurements it was about 50% in Au and 80% in Mo. Aluminium's coherent twin resisted 9 times as much as in its one measurement, in each of two programs. Earlier studies by this method missed too, as real boundaries in bulk metals resisted more than the calculated ones."}, {"for": ["Hf (hcp)", "Os (hcp)", "Re (hcp)"], "about": "Landauer transmission from plane-wave DFT, in r²SCAN, PBEsol, LAK (the meta-GGA of Lebeda, Aschebrock and Kümmel) and PBEsol+SOC (with spin–orbit coupling), across one flat, ordered boundary that r²SCAN relaxed from potentials' proposals. The resistance leaves out the perfect crystals' ballistic one. This method missed its lab check. As a share of what measured polycrystals show for each boundary crossed, which is itself uncertain by up to twofold, the median resistance of clean coincidence boundaries was about 90% in Al, 20% in Cu and 20% in Ni. Against less certain measurements it was about 50% in Au and 80% in Mo. Aluminium's coherent twin resisted 9 times as much as in its one measurement, in each of two programs. Earlier studies by this method missed too, as real boundaries in bulk metals resisted more than the calculated ones."}, {"for": ["Ru (hcp)", "Zr (hcp)"], "about": "Landauer transmission from plane-wave DFT, in r²SCAN, PBEsol and LAK (the meta-GGA of Lebeda, Aschebrock and Kümmel), across one flat, ordered boundary that r²SCAN relaxed from potentials' proposals. The resistance leaves out the perfect crystals' ballistic one. This method missed its lab check. As a share of what measured polycrystals show for each boundary crossed, which is itself uncertain by up to twofold, the median resistance of clean coincidence boundaries was about 90% in Al, 20% in Cu and 20% in Ni. Against less certain measurements it was about 50% in Au and 80% in Mo. Aluminium's coherent twin resisted 9 times as much as in its one measurement, in each of two programs. Earlier studies by this method missed too, as real boundaries in bulk metals resisted more than the calculated ones."}, {"for": ["Ti (hcp)"], "about": "Landauer transmission from plane-wave DFT, in r²SCAN, PBEsol and LDA, across one flat, ordered boundary that r²SCAN relaxed from potentials' proposals. The resistance leaves out the perfect crystals' ballistic one. This method missed its lab check. As a share of what measured polycrystals show for each boundary crossed, which is itself uncertain by up to twofold, the median resistance of clean coincidence boundaries was about 90% in Al, 20% in Cu and 20% in Ni. Against less certain measurements it was about 50% in Au and 80% in Mo. Aluminium's coherent twin resisted 9 times as much as in its one measurement, in each of two programs. Earlier studies by this method missed too, as real boundaries in bulk metals resisted more than the calculated ones."}], "members": [{"member": "Co (hcp)"}, {"member": "Hf (hcp)", "note": "Few or none of the search's random starts led straight to this form, so a lower one may well exist. The bicrystal in which it was searched was distorted even in its grains' middles, so thicker grains may have another form.", "r²SCAN": 2.96, "PBEsol": 2.74, "LAK": 3.23, "PBEsol+SOC": 2.81}, {"member": "Os (hcp)", "note": "In the transmission's longer slab r²SCAN leaves a force of 0.23 eV/Å on a relaxed atom.", "r²SCAN": 0.883, "PBEsol": 0.869, "LAK": 0.934, "PBEsol+SOC": 0.909}, {"member": "Re (hcp)", "note": "In the transmission's longer slab r²SCAN leaves a force of 0.19 eV/Å on a relaxed atom.", "r²SCAN": 1.0, "PBEsol": 0.967, "LAK": 1.07, "PBEsol+SOC": 1.36}, {"member": "Ru (hcp)", "note": "In the transmission's longer slab r²SCAN leaves a force of 0.15 eV/Å on a relaxed atom.", "r²SCAN": 0.639, "PBEsol": 0.641, "LAK": 0.643}, {"member": "Ti (hcp)", "note": "Few or none of the search's random starts led straight to this form, so a lower one may well exist. The bicrystal in which it was searched was distorted even in its grains' middles, so thicker grains may have another form. In PBEsol and LDA: the program warned of lost moment.", "r²SCAN": 3.93, "PBEsol": 3.52, "LDA": 3.45}, {"member": "Zr (hcp)", "note": "The bicrystal in which it was searched was distorted even in its grains' middles, so thicker grains may have another form. An atom moved by 0.3 Å in the last relaxation, so this form differs from the bicrystal's.", "r²SCAN": 3.48, "PBEsol": 3.09, "LAK": 4.0}]}]}